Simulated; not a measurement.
{"formula": "Y5PuS6", "space_group": "C2/m", "property": "band gap", "method": {"name": "HSE06, without phonons or spin–orbit coupling", "program": "dft", "known_error": "In our tests HSE06 left no gap in two magnets that are measured to have one of about 1 eV or more."}, "notes": ["The calculation keeps the crystal's symmetry, so it could miss a gap that needs orbitals or charges to order, or atoms to pair.", "The remaining notes are on the crystal's structure and ground state.", "A partly filled 5f shell has several states in r²SCAN, and a calculation can end in one that is up to 0.1 eV per atom above the lowest, with another gap and another ranking of the magnetic orders. In our tests, r²SCAN's volumes for metals with moments on plutonium ran from 6% too small to 10% too large.", "The ground state's moments on plutonium are the spins alone, without the orbital moments that spin–orbit coupling brings. The real moments on plutonium, and their order, may be quite different, and in many such metals they vanish.", "DFT can miss strong correlation in the 5f bands of plutonium, so the real states at the Fermi level may be quite different.", "r²SCAN can give a metal moments that are too large, or that the real one lacks, and can choose the wrong order."], "values": {"band_gap_eV": 0.0}, "structure": {"cell": {"a": 6.793, "b": 11.782, "c": 6.786, "beta": 109.5}, "sites": [["Y", "2a", 0, 0, 0], ["Y", "4g", 0, 0.3355, 0], ["Y", "4h", 0, 0.1662, 0.5], ["Pu", "2d", 0, 0.5, 0.5], ["S", "4i", 0.2464, 0, 0.7514], ["S", "8j", 0.247, 0.1689, 0.247]], "relaxed_in": "r²SCAN", "starting_structure": "a calculated one from the Alexandria database"}, "ground_state": {"method": "r²SCAN", "program": "dft", "energy_above_hull_meV_per_atom": 0, "band_gap_eV": 0.0, "band_gap_with_spin_orbit_eV": 0.0, "magnetic_order": "antiferromagnetic"}, "run_times": {"this_property": ["HSE06 single point with band energies, 2 runs (24 atoms, 32 k-points, bands at 12 k-points, spin-polarised): 33 to 59 min each on 32 vCPUs (Intel Xeon).", "PBEsol+U single point, 3 runs (24 atoms, 8 k-points, spin-polarised): 34 s to 2.0 min each on 4 vCPUs (Intel Xeon), summing to 3.2 min.", "PBEsol+U search for the lowest filling of the orbitals (24 atoms, 8 k-points, spin-polarised, light settings): 4.0 min on 4 vCPUs (Intel Xeon).", "Together these used 50 vCPU-hours."]}}